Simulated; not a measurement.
{"formula": "Sc3GaTe6", "space_group": "Cmc2_1", "property": "point defect", "of": {"defect": "N on Te's site", "site": ["Te", "8b", 0.1648, 0.039, 0.3017]}, "method": {"name": "HSE06 supercell at one k-point, with the atoms held where r²SCAN+rVV10 left them after a search in PBEsol, and corrected for its size", "program": "VASP 6.6.1, with our DFT code for the band gap and the permittivities, and pydefect 0.10.1 for the correction", "known_error": "Only two deep acceptors' levels were checked, which were 0.06 and 0.13 eV deeper than measured."}, "notes": ["Only the nearest neighbours are listed, so longer bonds may be left out.", "The remaining notes are on the crystal's structure and ground state.", "Without spin–orbit coupling, a narrow gap in r²SCAN+rVV10 of a compound of Sb, Te, Hg or Tl can be too wide as well as too narrow."], "caution": "Some of these results are doubtful; see the notes after them.", "values": {"host_band_gap_eV": 1.05, "stable_charges": [1, -1], "transition_levels": [{"charges": "+1/-1", "above_valence_band_eV": 0.33, "below_conduction_band_eV": 0.72}]}, "structure": {"cell": {"a": 11.577, "b": 14.314, "c": 6.951}, "sites": [["Sc", "4a", 0, 0.0924, 0], ["Sc", "8b", 0.1815, 0.4036, 0.11], ["Ga", "4a", 0, 0.2938, 0.6392], ["Te", "4a", 0, 0.2793, 0.267], ["Te", "4a", 0, 0.462, 0.7975], ["Te", "8b", 0.1648, 0.039, 0.3017], ["Te", "8b", 0.1721, 0.225, 0.8374]], "relaxed_in": "r²SCAN+rVV10", "starting_structure": "a calculated one from the Alexandria database"}, "ground_state": {"method": "r²SCAN+rVV10", "program": "our DFT code", "energy_above_hull_meV_per_atom": 108, "magnetic_order": "none"}, "notes_on_the_results": {"notes": ["Charges from +1 to −1 were calculated, in a supercell of 60 atoms whose images lie 11.5 Å apart. There, at one mean-value k-point, away from Γ, VASP relaxed nine defect structures with PBEsol, and then, with r²SCAN+rVV10, the best at each charge that the defect held. A relaxation stops, often at its first step in the second functional, once it is predicted to gain under 4 meV more in the first or 8 meV in the second, and that gain is counted. One that runs out of steps may have up to 50 meV left. The size correction (after Kumagai and Oba) uses a static permittivity of 18 to 20 by axis. Of three sites it is on the one that is lowest at a charge of −1, by 0.36 and 0.56 eV in PBEsol. Its other charges were started only there, and on another site its levels may differ. Of the four sites that Te has, only three were calculated.", "VASP then ran HSE06 on two of the defect's structures and on the perfect cell, with the atoms held. Those are the states that were stable in r²SCAN or might become so, and the hybrid hasn't tested any other charge. The valence-band top is the perfect cell's highest level, moved by r²SCAN's step from its k-point to the true top, and the gap of 1.1 eV is HSE06's by our DFT code. These values leave out spin–orbit coupling, which narrows the ground state's gap by 0.07 eV.", "As the Fermi level rises through the gap, the defect's charge goes from +1 to −1. (+1/−1) lies 0.33 eV above the valence-band top and 0.72 eV below the conduction-band bottom. It takes more than one electron at once (negative U), and there the charge 0 lies 0.31 eV higher by a hydrogen-like estimate.", "Counting from the valence-band top, the study from r²SCAN+rVV10's energies, in the same gap, has (+1/−1) at 0.29 eV.", "At a charge of −1, it has 4 Sc at 2.07 to 2.27 Å, where Te had 4 Sc at 2.90 to 3.01 Å, and lies 0.3 Å off the site, and 2 Sc atoms have moved 0.9 to 1.0 Å towards the defect's site. At a charge of +1, it has 3 Sc at 1.98 to 2.04 Å, where Te had 4 Sc at 2.90 to 3.01 Å, and lies 0.8 Å off the site, and one Sc atom has moved 1.4 Å towards the defect's site."]}, "run_times": {"this_property": ["Our DFT code, r²SCAN single point, 2 runs (20 atoms): 39 s (16 k-points) and 1.7 min (64 k-points) on 4 vCPUs (Intel Xeon).", "Our DFT code, r²SCAN single point with band energies, 2 runs (20 atoms, 48 k-points): 62 s (bands at 20 k-points) and 2.0 min (bands at 67 k-points) on 16 vCPUs (AMD EPYC).", "Our DFT code, r²SCAN single point with band energies, 2 runs (20 atoms): 1.7 min (54 k-points, bands at 4 k-points) and 2.2 min (48 k-points, bands at 7 k-points) on 4 vCPUs (Intel Xeon).", "Our DFT code, HSE06 single point with band energies (20 atoms, 36 k-points, bands at 3 k-points): 5.1 min on 32 vCPUs (Intel Xeon).", "Our DFT code, r²SCAN DFPT Γ-point phonons, permittivity and Born charges with their ground state (20 atoms, 64 k-points, 240-point k-mesh for the field's response in a reduced basis): 1.9 h on 16 vCPUs (AMD EPYC).", "pydefect, finite-size charge corrections, 10 runs: 2 to 3 s each on 4 vCPUs, summing to 26 s.", "Its runs, timed or not, include those on the perfect crystal, and the semilocal search for the defect's structures."]}}